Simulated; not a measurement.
{"formula": "HoPSe4", "space_group": "P-1", "property": "relaxed structure and formation energy", "method": {"name": "r²SCAN+rVV10", "program": "our DFT code", "known_error": "On layered crystals in our tests, it missed measured formation enthalpies by 0.08 eV per atom and volumes by 1.9% on average. Its competing phases and elements may have used any of our builds. Put on one zero, their energies agreed within 0.13 meV per atom in nine of ten, but about one magnetic run in fifty ended in another state."}, "notes": ["The hull is built from a list of measured and predicted phases of these elements, in the same method. Most of those were relaxed by a learned potential and then loosely by DFT, which in a few left the potential's cell as it was.", "A label such as Se1 counts that element's sites, in the structure's order.", "Our list of phases has no other structure of this formula, so none was compared.", "Ho is calculated as trivalent, with its 4f electrons held in the core, so their moment and levels are left out. Its PAW file is pslibrary's, regenerated with an added f projector that was set by agreement with VASP.", "Holding 4f in the core leaves false steps in formation energy from one lanthanide to the next. The energy above the hull mostly cancels these steps. A frozen 4f shell overstates the lanthanides' contraction. In our r²SCAN tests against measured cells, insulators' volumes were typically 2% too large with Pr or Nd and 1 to 2% too small with Dy to Tm, against 0.5% too large with Y, La or Lu.", "The gap in r²SCAN+rVV10 is typically 20 to 30% too narrow, by our tests."], "structure": {"cell": {"a": 6.638, "b": 6.844, "c": 7.12, "alpha": 85.53, "beta": 87.93, "gamma": 83}, "sites": [["Ho", "2i", 0.2066, 0.2051, 0.0642], ["P", "2i", 0.3057, 0.7633, 0.7982], ["Se", "2i", 0.0837, 0.0295, 0.736], ["Se", "2i", 0.1119, 0.5263, 0.7617], ["Se", "2i", 0.3882, 0.7705, 0.0982], ["Se", "2i", 0.4263, 0.2578, 0.3846]], "relaxed_in": "r²SCAN+rVV10", "before_relaxation": {"source": "a calculated one from the Open Quantum Materials Database", "space_group": "P-1", "cell": {"a": 6.71, "b": 6.929, "c": 8.026, "alpha": 87.9, "beta": 87.23, "gamma": 82.47}, "sites": [["Ho", "2i", 0.2038, 0.2068, 0.0555], ["P", "2i", 0.3102, 0.7574, 0.8175], ["Se", "2i", 0.0835, 0.0166, 0.7602], ["Se", "2i", 0.1214, 0.5166, 0.7876], ["Se", "2i", 0.3857, 0.7797, 0.0853], ["Se", "2i", 0.4167, 0.2651, 0.3434]]}}, "values": {"formation_energy_eV_per_atom": -0.983, "energy_above_hull_meV_per_atom": 0, "band_gap_eV": 1.43, "gap_is_direct": false, "least_direct_gap_eV": 1.5, "density_g_per_cm3": 5.31, "volume_Å3_per_atom": 26.66, "magnetic_order_without_4f_moments": "none", "dimensions_of_bonding": 2, "is_polar": false, "nearest_neighbours_Å": {"P–Se": 2.16, "Ho–Se": 2.82}, "neighbours": {"Ho": "7 Se at 2.82 to 3.06 Å", "P": "4 Se (1 at 2.16 and 3 at 2.23 Å)", "Se1": "1 P at 2.23 Å and 2 Ho at 2.90 and 2.92 Å", "Se2": "1 P at 2.23 Å and 2 Ho at 2.93 and 2.98 Å", "Se3": "1 P at 2.23 Å and 2 Ho at 2.91 and 3.06 Å", "Se4": "1 P at 2.16 Å and 1 Ho at 2.82 Å"}, "lowest_mixture_of_other_formulas": [{"formula": "Ho8Se15", "space_group": "Amm2", "share_of_atoms": 0.479, "formation_energy_eV_per_atom": -1.932, "structure_is_by_analogy": true}, {"formula": "P2Se3", "space_group": "P2_1/c", "share_of_atoms": 0.286, "formation_energy_eV_per_atom": -0.069, "structure_is_by_analogy": true}, {"formula": "P2Se7", "space_group": "P-1", "share_of_atoms": 0.234, "formation_energy_eV_per_atom": -0.041, "structure_is_by_analogy": true}], "energy_above_that_mixture_meV_per_atom": -28}, "notes_on_the_results": {"notes": ["DFT reaches this structure both by itself and after a learned potential has taken the relaxation's first steps. No distortion of lower symmetry was looked for, except any that an order of spins or orbitals brings, so the crystal may be unstable against one.", "Through its 7 Se, Ho shares edges with 3 Ho and 3 P, and a corner with 1 P. Through its 4 Se, P shares edges with 3 Ho, and a corner with 1 Ho.", "The strongest bonds, judged by their lengths, form layers, and the shortest contact between those is Se–Se at 3.64 Å.", "The formation energy is relative to hcp Ho (taken without spin, though weak 5d moments would lower that metal by about 20 meV per atom in r²SCAN with 4f frozen), black P (measured enthalpies usually start from red P or else from white P, which lies higher) and trigonal Se.", "No moments survive from a start with parallel spins.", "The band gap is indirect, from a point near k = (−0.35, 0.04, 0.14) to a point near k = (0.07, 0.01, 0.3). The least direct gap lies at a point near k = (0.08, 0.01, 0.37). Here k is in the reciprocal axes of the conventional cell."]}, "run_times": {"relaxation_and_ground_state": ["The learned potential PET-OMat, first guess at the structure, which DFT may not use (12 atoms): 11 s on 4 vCPUs (Intel Xeon).", "Our DFT code, r²SCAN+rVV10 single point, 2 runs (12 atoms, spin-polarised): 27 s (24 k-points) and 30 s (36 k-points) on 4 vCPUs (Intel Xeon 6975P-C).", "Our DFT code, r²SCAN+rVV10 relaxation, 2 runs (12 atoms): 18 s (3×3×3 k-mesh, 7 steps) and 62 s (24 k-points, 11 steps) on 4 vCPUs.", "Our DFT code, r²SCAN+rVV10 relaxation, 3 runs (12 atoms): from 6 s (3×3×3 k-mesh, 2 steps) to 16 s (140 k-points, 2 steps) on 16 vCPUs (Intel Xeon), summing to 32 s.", "Our DFT code, r²SCAN+rVV10 single point with band energies, 2 runs (12 atoms, 36 k-points): 30 s (bands at 45 k-points) and 2.2 min (bands at 131 k-points) on 4 vCPUs.", "Our DFT code, r²SCAN+rVV10 single point with band energies (12 atoms, 36 k-points, bands at 104 k-points): 3 s on one H100 GPU.", "Together these used 29 vCPU-minutes and 3 s of an H100."]}}